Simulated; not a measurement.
{"formula": "BiWO4", "space_group": "Cmcm", "property": "phonon spectrum", "method": {"name": "harmonic phonons by finite displacements in r²SCAN+U", "program": "Our DFT code for the forces and phonopy 4.13 for the interpolation, with our own scripts for the force constants and sums", "known_error": "In our tests of r²SCAN, 11 of 136 crystals with a measured structure had an imaginary mode, and in 7 crystals whose lowest mode was at 20i to 73i cm⁻¹, VASP's lay within 9 cm⁻¹ of it."}, "notes": ["Those differ slightly, which adds to the error of any difference between the runs, and can by itself fail a check.", "The force constants are from frozen waves at 6 distinct wavevectors, on a superlattice that is at least 7 Å across.", "The electrons are smeared by 0.15 eV, which weakens any anomaly that comes from the Fermi surface.", "The zone's boundary is listed only where a wave doubles the cell.", "r²SCAN can invent an imaginary mode in a magnetic metal: in our test it gave a stable ferromagnet (hcp Co) a large one, in two programs.", "The k-points can move a metal's low modes far: in our tests a denser mesh raised one by half in one metal, and made a large imaginary one real in another.", "The spectrum is that of this magnetic state, and weak moments that the real metal lacks could hide an instability.", "The dispersion's lines are in the reciprocal axes of the conventional cell, and run from Γ up to the wave that doubles the primitive cell. A point with * is interpolated, which is least sure for the lowest branches, and can make a real mode imaginary. On a superlattice under 10 Å across, a low mode with * can be off by half or more, as one was in our test of HfVGe. A mode with * that lies below the lowest calculated one may be the interpolation's own error.", "A negative frequency is an imaginary one.", "Wavevectors q are in the reciprocal axes of the conventional cell. After ≡ comes the shortest equivalent one.", "The vibrations are calculated without spin–orbit coupling, which can shift them with such heavy atoms.", "The remaining notes are on the crystal's structure and ground state.", "The magnetic orders were compared without spin–orbit coupling, which is strong on W, and can change which is lowest.", "r²SCAN+U can choose the wrong magnetic order, or give one to a crystal that really has none.", "A U can give moments to a compound with one d electron that really has none, as it does the metal SrVO₃, and VO₂, whose ions really pair."], "caution": "Some of these results are doubtful; see the notes after them.", "values": {"has_imaginary_modes": null, "most_imaginary_frequency_cm-1": null, "most_imaginary_at": null, "highest_frequency_cm-1": null, "optical_frequencies_at_gamma_cm-1": null, "frequencies_at_zone_boundary_cm-1": null, "dispersion_cm-1": null, "density_of_states": null, "mean_frequency_cm-1": null, "zero_point_energy_meV_per_atom": null, "vibrational_entropy_J_per_K_mol_atoms": null, "isochoric_heat_capacity_J_per_K_mol_atoms": null}, "structure": {"cell": {"a": 3.875, "b": 15.218, "c": 5.591}, "sites": [["Bi", "4c", 0, 0.3079, 0.25], ["W", "4c", 0, 0.0838, 0.25], ["O", "4a", 0, 0, 0], ["O", "4c", 0, 0.5912, 0.25], ["O", "8f", 0, 0.1878, 0.0158]], "relaxed_in": "r²SCAN+U (U = 3 eV on W)", "starting_structure": "a calculated one from the Alexandria database"}, "ground_state": {"method": "r²SCAN+U", "program": "our DFT code", "energy_above_hull_meV_per_atom": 41, "magnetic_order": "ferromagnetic", "kind_of_order_is_decided_in_this_method": false}, "notes_on_the_results": {"notes": ["The imaginary modes weren't calculated again with more k-points, although too few can make one where the bands are steep.", "There are imaginary modes at 4 of the 6 wavevectors that were calculated. The lowest calculated mode is 1957i cm⁻¹ at q = (1/2, 1/2, 0). It has 96% of its kinetic energy on O. O moves furthest. So the crystal, as calculated, would distort at 0 K. But the noise in the force constants is put at 19.32 eV/Å², far above the usual. With a Hubbard U that can mean that the slightest shifts rearrange the electrons, so that the forces aren't proportional to them. The size of that frequency then means little.", "The sums over the modes don't count as values, since they need every mode to be real. With every imaginary mode, which is 9.1% of all, taken as a real one of the same size, the sums over the zone give a mean frequency of 335 cm⁻¹, a zero-point energy of 62.3 meV per atom, and at 298 K an entropy of 23.0 and a heat capacity of 19.8 J/(K·mol of atoms).", "With a Hubbard U, so large an imaginary mode, beside unusually noisy force constants, probably means that the electrons' calculated state is itself unstable, or nearly so, to an order of charges or orbitals that its cell or symmetry leaves out. It then doesn't show that the real crystal distorts. So none of its frequencies counts as a value.", "It's calculated as a metal, without LO–TO splitting, so if the real crystal has a gap, the top of each band of modes may be too low.", "The forces are those of its calculated ferromagnetic order at 0 K.", "The remaining notes are on the crystal's structure and ground state.", "The magnetic order is undecided, since the lowest states are too close to rank with confidence.", "The crystal comes out as a metal with its U, which suits insulators: a U favours moments, and an order of charges or orbitals that would open a gap can be missed.", "Spin–orbit coupling takes the ground state's density of states at the Fermi level from 0.08 to 0.10 per eV per atom."]}, "run_times": {"this_property": ["Our DFT code, r²SCAN+U single point, 56 runs (spin-polarised): from 18 s (12 atoms, 384 k-points) to 9.8 min (24 atoms, 192 k-points) on 16 vCPUs (AMD EPYC), summing to 2.4 h.", "Our DFT code, r²SCAN+U single point, with its SCF unconverged, 2 runs (24 atoms, 192 k-points, spin-polarised): 18 to 29 min each on 16 vCPUs (AMD EPYC).", "Our DFT code, r²SCAN+U single point (24 atoms, 192 k-points, spin-polarised): 14 min on 32 vCPUs (AMD EPYC).", "phonopy, phonon spectrum and thermal properties from given force constants (12 atoms): 2 s on 4 vCPUs (AMD EPYC).", "phonopy, phonon density of states from given force constants (12 atoms): 2 s on 4 vCPUs (AMD EPYC).", "phonopy, phonon dispersion from given force constants (12 atoms): 2 s on 4 vCPUs (AMD EPYC).", "Together these used 58 vCPU-hours."]}}